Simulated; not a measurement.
{"property": "core-level binding energies and their shifts (XPS)", "surface": "amorphous SiO₂ with 4.1 OH per nm²", "species": "HNEt2 (diethylamine), after a reaction on the surface. It has become C4H12N (with H from the slab, with no bond to the surface). Within the slab 1 O–H bond opened.", "structure_from": "r²SCAN+rVV10 in our DFT code relaxed it, after a search with a learned potential. That search was for the whole adsorbate and met this product on the way, so other products may lie lower, and the barrier to it wasn't calculated. In that functional it lies at -1.33 eV from the clean slab and the free adsorbate.", "series": ["Core levels of the products of the adsorption of the secondary amines on amorphous SiO₂ with 4.1 OH per nm², changing the alkyl groups", "Core levels of the products of the adsorption of HNEt2 on hydroxylated amorphous oxides, changing the oxide", "Core levels of the products of the adsorption of HNEt2 on hydroxylated SiO₂, changing its form and face", "Core levels of the products of the adsorption of HNEt2 on the metals, nitrides and oxides that meet in selective deposition, changing the surface"], "slab": "The slab was cut from a glass that the learned potential PET-MAD-S 1.6 quenched from the melt, and that r²SCAN+rVV10 relaxed to zero stress. Its lower part is held, and the cut bonds there are capped with H or OH. That potential chose which silanols to condense, and annealed the top, and r²SCAN+rVV10 then chose among several forms. Here its cell has 60 O, 29 Si, 23 H, 4 C and N in all, on 1.45 nm², which makes 0.69 of the added species per nm². This is one patch of 1.5 nm² of one glass, whose sites differ from each other and from other patches'. It has strained small rings, and hollows about 5 Å deep. The clean face is metastable, as a rearranged form of a slab of 101 atoms lies about 1.6 eV lower in r²SCAN+rVV10.", "definition": "A binding energy is the energy that takes one electron out of that atom's core shell, with the other electrons relaxed and the nuclei held, as in the main line of an X-ray photoelectron spectrum (XPS). It counts from the clean face's vacuum level, with the substrate's own lines held where they are on the clean face, as spectra are aligned in practice. A measured spectrum counts from the sample's Fermi level, and so lies several eV lower, so it's the distances between the lines here, the substrate's included, that compare with one. A shift is this line less the other, so that a positive one is a higher binding energy. Its initial-state part is the change in the depth of the shell's Kohn–Sham level without a hole, and its final-state part is the rest, which is negative where the hole is better screened. Satellites, multiplets and vibrations are left out.", "method": "Plane-wave PAW DFT in VASP 6.6.1, in r²SCAN, HSE06 and PBEsol, all on that one structure, with a cutoff of 450 eV, real-space projectors, Gaussian smearing of 0.05 eV, the Γ point, and the Coulomb kernel cut off across the vacuum. The PAW files are O, Si_GW, H, C and N_GW. Each energy is the difference of two self-consistent total energies, with and without the hole (ΔSCF). The hole is spherical and has no spin, and the rest of the core is frozen. The runs have no spin. The electron leaves the slab. Our own classical correction turns the thin slab, with a hole in every cell, into a thick solid with one hole. It treats the hole as a charge in a layered dielectric (after Komsa and Pasquarello, Phys. Rev. Lett. 110, 095505, 2013), whose permittivity is the slab's own answer to a field in r²SCAN. With a hole the bands' fillings are held, with few or no empty bands, so VASP's warnings of too few bands and of their order are expected. The energy is minimised until a step gains under 3 meV, or for at most 16 steps (twice, if those still gain over 30), in PBEsol from the ground state's orbitals, and then in each other functional from the last one's. That aims at the state which grows out of the ground state, though where the hole pulls an empty level down, electrons can drift into it. Charges are Bader's, from critic2, and count the hole's own. They're only a rough guide to a shift, since a hole makes its atom's basin swell, and the border between two atoms of one element moves easily. So a species' gain of Bader electrons overstates what the hole draws from the slab, most of all where its atom is bonded to the surface. A bond here is a distance within about 0.4 Å of the sum of two covalent radii.", "scale": "The calculation gives only differences, so each functional is made to match one measured line of each element, which no shift depends on: N 1s at 405.52 eV in NH3 gas (as given by Jana and Herbert, 2023); C 1s at 290.84 eV in CH4 gas (as given by Wang and Chong, 2025); O 1s at 539.9 eV in H2O gas (as given by Ozaki et al., 2016); Si 2p3/2 at 107.1 eV in SiH4 gas (our estimate from the 107.3 eV that Ozaki et al., 2016 give for Si 2p, which we take for the doublet's centre).", "known_errors": "Our lab check was on OH, water and small molecules on oxides, half of them on TiO₂. r²SCAN missed 14 measured shifts between two lines of one element in one sample by 0.30 eV on average, or 11% of their mean size (HSE06 by 0.31 eV and PBEsol by 0.29 eV), and by 1.1 at most, and had the right sign in 14 of the 14 of 0.2 eV or more. It missed 4 distances between lines of unlike elements by 0.34 eV on average, or 0.16% (HSE06 by 0.26 eV and PBEsol by 0.53 eV), and by 0.5 at most. That met our own marks. It had no case like this one, with such a species on this sort of substrate, so these values' errors may be larger. On the molecules by which we chose the PAW files, r²SCAN's shifts differed on average from those of all-electron PySCF, whose whole core relaxes, by 0.04 eV for N (1%; 8 molecules; 0.02 eV in the final-state part alone), 0.05 eV for C (1%; 10 molecules; 0.03 eV in the final-state part alone), 0.03 eV for O (2%; 8 molecules; 0.05 eV in the final-state part alone) and 0.18 eV for Si (7%; 6 molecules; 0.11 eV in the final-state part alone). In tests on a few insulators and semiconductors, a line moved by 0.03 eV on average and 0.16 at most with the holes twice as far apart, at the same coverage (21 holes, in PBEsol); by 0.03 eV on average and 0.10 at most with a thicker slab (9 holes, in PBEsol); by 0.01 eV on average and 0.08 at most with a finer k-mesh (15 holes, in PBEsol); by 0.03 eV on average and 0.13 at most with a cutoff of 600 eV and exact projectors (9 holes, in r²SCAN). Between our thin slabs of one compound, the distance of the substrate's own lines from each other varies by up to about 0.4 eV (0.7 in SrTiO₃). No shift of a surface species from a free molecule was checked against measurements, and such a one also has the error of the face's vacuum level. The lines are for this coverage, and include the field of the species in the other cells. In three PBEsol tests outside metals, a quarter of the coverage moved a line by 0.14 to 0.37 eV, or 14 to 27% of the species' change to the vacuum level. A line also depends on its structure: bonds 0.02 Å shorter moved one molecule's Hf 4f by 0.22 eV.", "substrate": {"about": "Its own lines are of a hole on one atom near the clean slab's middle, which is only 5 Å under its outermost atoms, moved by their initial-state shifts to the mean of that element's atoms there.", "binding_energy_eV": {"Si 2p3/2": {"r²SCAN": 108.86, "HSE06": 108.91, "PBEsol": 108.59}, "O 1s": {"r²SCAN": 538.2, "HSE06": 538.17, "PBEsol": 538.16}}, "standard_deviation_of_those_atoms'_levels_in_r²SCAN_eV": {"Si": 0.18, "O": 0.16}, "electronic_permittivity_in_the_slab's_middle_in_r²SCAN": 2.3, "change_of_the_vacuum_level_from_the_clean_face's_in_r²SCAN_eV": -0.67}, "lines": [{"line": "N 1s", "atom": "N1", "which_is": "N in C4H12N (which has no bond to the surface), bonded to 2 H and 2 C", "atoms_like_it_with_itself": 1, "bond_lengths_ang": {"H": [1.03, 1.08], "C": [1.48, 1.49]}, "hydrogen_bonds": ["donated to O, 1.54 Å from the H", "donated to O, 1.99 Å from the H"], "height_over_the_clean_face's_outermost_heavy_atom_ang": 0.3, "binding_energy_eV": {"r²SCAN": 407.14, "HSE06": 407.27, "PBEsol": 407.12}, "shifts": [{"from": "free HNEt2's N bonded to H and 2 C", "eV": {"r²SCAN": 2.7, "HSE06": 2.79, "PBEsol": 2.58}, "initial-state_part_in_r²SCAN_eV": 3.55, "final-state_part_in_r²SCAN_eV": -0.85}], "in_r²SCAN": {"bader_charge_without_and_with_the_hole_e": [-1.21, -1.24], "species'_gain_of_bader_electrons_with_the_hole": 0.13, "correction_for_the_hole's_images_already_included_eV": 2.4}}, {"line": "C 1s", "atom": "C2", "which_is": "C in C4H12N (which has no bond to the surface), bonded to 2 H, N and C", "atoms_like_it_with_itself": 2, "bond_lengths_ang": {"H": [1.09, 1.09], "N": [1.49], "C": [1.51]}, "height_over_the_clean_face's_outermost_heavy_atom_ang": -0.6, "binding_energy_eV": {"r²SCAN": 292.22, "HSE06": 292.29, "PBEsol": 292.17}, "shifts": [{"from": "free HNEt2's C bonded to 2 H, N and C", "eV": {"r²SCAN": 0.98, "HSE06": 1.02, "PBEsol": 0.88}, "initial-state_part_in_r²SCAN_eV": 1.73, "final-state_part_in_r²SCAN_eV": -0.75}], "in_r²SCAN": {"bader_charge_without_and_with_the_hole_e": [0.32, -0.78], "species'_gain_of_bader_electrons_with_the_hole": 0.07, "range_of_the_like_atoms'_initial-state_shifts_from_this_one_eV": [0.0, 0.2], "correction_for_the_hole's_images_already_included_eV": 2.33}}, {"line": "C 1s", "atom": "C3", "which_is": "C in C4H12N (which has no bond to the surface), bonded to 3 H and C", "atoms_like_it_with_itself": 1, "bond_lengths_ang": {"H": [1.09, 1.09, 1.09], "C": [1.51]}, "height_over_the_clean_face's_outermost_heavy_atom_ang": -2.0, "binding_energy_eV": {"r²SCAN": 290.39, "HSE06": 290.42, "PBEsol": 290.33}, "shifts": [{"from": "free HNEt2's C bonded to 3 H and C", "eV": {"r²SCAN": -0.16, "HSE06": -0.14, "PBEsol": -0.25}, "initial-state_part_in_r²SCAN_eV": 0.84, "final-state_part_in_r²SCAN_eV": -1.0}], "in_r²SCAN": {"bader_charge_without_and_with_the_hole_e": [-0.05, -1.15], "species'_gain_of_bader_electrons_with_the_hole": 0.08, "correction_for_the_hole's_images_already_included_eV": 2.21}}, {"line": "C 1s", "atom": "C4", "which_is": "C in C4H12N (which has no bond to the surface), bonded to 3 H and C", "atoms_like_it_with_itself": 1, "bond_lengths_ang": {"H": [1.09, 1.09, 1.09], "C": [1.51]}, "height_over_the_clean_face's_outermost_heavy_atom_ang": 2.6, "binding_energy_eV": {"r²SCAN": 291.31, "HSE06": 291.34, "PBEsol": 291.28}, "shifts": [{"from": "free HNEt2's C bonded to 3 H and C", "eV": {"r²SCAN": 0.77, "HSE06": 0.79, "PBEsol": 0.7}, "initial-state_part_in_r²SCAN_eV": 1.29, "final-state_part_in_r²SCAN_eV": -0.52}], "in_r²SCAN": {"bader_charge_without_and_with_the_hole_e": [-0.05, -1.14], "species'_gain_of_bader_electrons_with_the_hole": 0.05, "correction_for_the_hole's_images_already_included_eV": 2.63}}, {"line": "O 1s", "atom": "O5", "which_is": "surface O bonded to Si", "atoms_like_it_with_itself": 1, "bond_lengths_ang": {"Si": [1.58]}, "hydrogen_bonds": ["accepted from O, 1.39 Å from the H", "accepted from N, 1.54 Å from the H"], "height_over_the_clean_face's_outermost_heavy_atom_ang": -0.1, "binding_energy_eV": {"r²SCAN": 536.15, "HSE06": 536.11, "PBEsol": 536.29}, "shifts": [{"from": "the substrate's own line", "eV": {"r²SCAN": -2.05, "HSE06": -2.06, "PBEsol": -1.88}, "initial-state_part_in_r²SCAN_eV": -1.75, "final-state_part_in_r²SCAN_eV": -0.3}], "in_r²SCAN": {"bader_charge_without_and_with_the_hole_e": [-1.5, -0.83], "correction_for_the_hole's_images_already_included_eV": 2.31}}], "agreement_of_the_functionals": {"shifts_whose_sign_they_agree_on": 5, "shifts_whose_sign_they_disagree_on": 0, "their_mean_span": "0.15 eV, or 11% of the shifts' mean size"}, "clean_face's_top_atoms'_binding_energies_in_r²SCAN_eV": ["O bonded to H and Si, 0.0 Å deep: 537.80", "O bonded to H and Si, 0.4 Å deep: 538.92", "O bonded to 2 Si, 2.8 Å deep: 538.15"], "structure": {"about": "In Å, with z along the outward normal. The atoms with lines are numbered, and the rest of the species and the slab's nearest atoms follow.", "cell_ang": [[12.048, 0.0, 0.0], [-0.184, 12.041, 0.0], [0.0, 0.0, 24.0]], "atoms": ["N1 0.00 0.00 0.00", "C2 -1.16 -0.23 -0.91", "C3 -0.80 0.19 -2.31", "C4 0.95 0.17 2.26", "O5 1.82 -1.85 -0.41", "H 0.74 -0.77 -0.21", "C -0.31 -0.07 1.45", "H 1.70 -0.58 2.02", "H 1.37 1.16 2.05", "H 0.72 0.12 3.32", "H -0.72 -1.06 1.64", "H -1.08 0.68 1.66", "H 0.43 0.91 -0.22", "H -2.01 0.34 -0.52", "H -1.40 -1.29 -0.85", "H -0.67 1.27 -2.37", "H 0.11 -0.30 -2.65", "H -1.60 -0.08 -3.00", "H 2.58 -0.73 -0.74", "Si 1.88 -2.89 -1.59", "O 1.63 2.28 -1.03", "O 1.60 -2.07 -3.01", "O -3.82 -0.22 -3.83", "O 3.16 0.12 -0.96", "O 0.74 -4.04 -1.50", "O 3.26 -3.80 -1.64", "H 1.48 3.20 -1.27", "O -1.36 2.23 -4.90", "O 2.47 1.19 -3.34", "Si 2.84 1.46 -1.77", "O 0.92 3.16 -3.97", "O -3.53 2.37 -2.76", "Si -4.34 1.33 -3.73", "Si -0.52 3.59 -4.57", "Si 2.13 -2.39 -4.49", "Si -4.20 -1.49 -4.81", "O -1.49 4.46 -3.61"]}, "run_times": ["the ground state of a slab in VASP, in PBEsol and then r²SCAN and then HSE06, with its answer to a field (117 atoms): 845 s on 16 vCPUs (AMD EPYC).", "a core hole of a slab in VASP, in PBEsol and then r²SCAN and then HSE06, 5 runs (117 atoms): 514 to 782 s each on 16 vCPUs (AMD EPYC)."]}